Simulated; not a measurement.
{"step": "AlBr* → Al* + Br*", "face": "Mo(110)", "about": "Part of a network of reactions for the thermal atomic layer deposition of Mo on itself. The slab was cut from the crystal at rev-vdW-DF2's lattice (a = 3.149 Å), and is 6.7 Å thick, with its lowest 50% of atoms held. In rev-vdW-DF2's tests of this slab with Cl, CO and an adatom, a finer k-mesh than the energies' moved an energy of adsorption by up to 0.03 eV (1.5%), a wider cell (where the site was the same) by 0.02 eV (0.8%), and more held layers by 0.02 eV (0.9%), where the percentages are of those energies' mean size. ", "method": "Plane-wave PAW DFT in our DFT code. rev-vdW-DF2 made the structures and vibrations, from starts that learned potentials proposed, and r²SCAN+rVV10, optB88-vdW and RPBE are single points on those structures. optB88-vdW is close kin to rev-vdW-DF2, so their agreement shows little, and RPBE has no dispersion, so it binds large fragments too weakly. A star marks what is adsorbed. Each fragment is alone in its cell on a clean face, where a film that grows is crowded and rough. Energies are electronic, with no zero-point energy unless they say so. The slab is Mo64, with its lowest 32 atoms held, in a cell of 1.12 nm² by 25 Å, with a dipole correction. Its k-mesh is 2×2 shifted for structures and 3×3 for energies, which are extrapolated from a Gaussian smearing of 0.2 eV. Each energy had a search for lower electronic states. rev-vdW-DF2's also tested for a magnet, and the other methods have spin only where it found one. Wavenumbers are with the slab held still, so by the reduced mass the stretch of a bond to one of its atoms is too low, by up to about half where that atom is much the lighter. Reactants and products are each at their lowest found, and apart, from runs that aren't among those timed here. Free molecules and solids were relaxed in rev-vdW-DF2 too, in cells and meshes of their own, and each method has one cutoff for them and the slab. Atoms count as bonded within 1.22 times the sum of their covalent radii plus 0.1 Å, and hollows of different stacking aren't told apart.", "search": "The learned potential PET-MAD began 18 scans and 40 guesses with the bonds half made, and refined the lowest, which it also tried at 24 other places. Another learned potential climbed from 32 copies of the lowest tops. DFT tried 3 of the lowest paths, and a lower one may exist. Moves between sites and conformers are taken to be faster than the step. One calculator jumped between all these structures, which is the likely cause of any warning on its trajectory's energy.", "known_errors": ["Against 15 barriers of small molecules on Ru, Rh, Ir and NiAl, derived from measurements (three are those of functionals that match molecular beams, one of them RPBE), the mean absolute error was 0.41 eV (46% of the mean size) in rev-vdW-DF2, 0.50 (55%) in r²SCAN+rVV10, 0.35 (39%) in optB88-vdW and 0.16 (18%) in RPBE. On average rev-vdW-DF2 put the 7 from the gas 0.56 eV (77%) too low, the 5 splittings on the surface 0.29 eV (31%) too low and the 3 recombinations 0.28 eV (22%) too high. In rev-vdW-DF2, 29 differences between them of over 0.2 eV (0.87 on average) were 58% off, and 86% had the right sign. So rev-vdW-DF2 missed our pass mark (0.2 eV and 25%, with differences under 50% off and 85% right in sign). RPBE met it. Trends between faces are barely tested. No measured case had a halogen, a precursor or a large ligand, or was on Mo or a silicide.", "In all 26 whole reactions that were checked against tabulated enthalpies (of metal halides, carbonyls and RuO₄), all four methods put the way from the gaseous precursor to the film too far uphill, by a mean 1.6 to 1.9 eV a molecule (47% to 57% of the mean size). Their spread doesn't show this error, and how it's shared among the steps is unknown.", "A random 162 steps were searched again on PET-MAD alone, about three times as hard and from another seed. In rev-vdW-DF2 its top was over 0.1 eV lower (about 14% of a typical barrier) in 24, and that much higher in 11. Only 10 of the lower ones were converged saddles that lead to the products, and those were at most 0.5 eV lower.", "As a test of the program alone, VASP made r²SCAN+rVV10 single points on the same structures for 1099 steps of smaller fragments without spin. Its barriers differed from our DFT code's by a mean 0.004 eV (0.6% of their mean size), and by at most 0.03."], "outcome": "The top is a saddle that was converged on DFT's forces, with a negative curvature along its mode. DFT relaxations from its two sides gave the structures before and after it. Those could stop at 0.05 eV/Å, so either may be a shelf and no true minimum. The saddle's mode hardly changes the reacting Al–Br distance, so it's mainly another motion, such as a turn, a slide or an approach to the slab.", "top_above_the_reactants_eV": {"rev-vdW-DF2": 0.02, "r²SCAN+rVV10": 0.1, "optB88-vdW": 0.08, "RPBE": 0.44, "range": "0.42 eV, 262% of their mean size (0.08 eV without RPBE)"}, "top_above_the_free_molecule_eV": {"rev-vdW-DF2": -2.71, "r²SCAN+rVV10": -3.12, "optB88-vdW": -2.61, "RPBE": -1.97, "range": "1.15 eV, 44% of their mean size (0.51 eV without RPBE)", "signs": "agree"}, "reaction_energy_eV": {"rev-vdW-DF2": -0.55, "r²SCAN+rVV10": -0.56, "optB88-vdW": -0.49, "RPBE": -0.11, "range": "0.45 eV, 105% of their mean size (0.07 eV without RPBE)", "signs": "agree"}, "rates": {"about": "By transition-state theory, at kT/h over the highest in free energy of the top and the two sides, with no tunnelling, diffusion or count of equivalent paths. Where two fragments meet, a constant is per site, and is to be multiplied by both coverages. The adsorbate's atoms vibrate harmonically on a rigid slab, with imaginary modes and those under 50 cm⁻¹ raised to that, which understates the entropy of what is loosely bound.", "°C": [200, 300, 400], "forward": {"rev-vdW-DF2_zero_point_change_to_the_top_eV": -0.01, "rev-vdW-DF2_prefactor_over_the_top_at_300_°C_per_s": "1.2e+12", "log10_rate_constant_per_s": {"rev-vdW-DF2": [11.9, 12.0, 12.0], "r²SCAN+rVV10": [11.1, 11.3, 11.4], "optB88-vdW": [11.4, 11.5, 11.6], "RPBE": [7.5, 8.3, 8.9], "range": [4.4, 3.7, 3.1], "range_without_RPBE": [0.8, 0.7, 0.6]}}, "backward": {"rev-vdW-DF2_zero_point_change_to_the_top_eV": -0.01, "rev-vdW-DF2_prefactor_over_the_top_at_300_°C_per_s": "4.3e+12", "log10_rate_constant_per_s": {"rev-vdW-DF2": [6.7, 7.7, 8.5], "r²SCAN+rVV10": [5.7, 7.0, 7.8], "optB88-vdW": [6.7, 7.7, 8.5], "RPBE": [6.9, 7.9, 8.6], "range": [1.2, 0.9, 0.8], "range_without_RPBE": [1.0, 0.7, 0.7]}}, "from_the_gas": {"about": "Of an ideal gas that is trapped at every collision, and then either leaves or takes this step, on 15 sites a nm².", "collisions_per_site_and_s_at_10_Pa": [7800.0, 7100.0, 6500.0], "log10_chance_per_collision": {"rev-vdW-DF2": [0.0, 0.0, 0.0], "r²SCAN+rVV10": [0.0, 0.0, 0.0], "optB88-vdW": [0.0, 0.0, 0.0], "RPBE": [0.0, 0.0, 0.0], "range": [0.0, 0.0, 0.0], "range_without_RPBE": [0.0, 0.0, 0.0]}}}, "in_rev-vdW-DF2": {"apart": {"AlBr*": "Al to 4 Mo", "Al*": "Al to 4 Mo", "Br*": "Br to 3 Mo"}, "along_the_path": {"before": {"eV_against_the_top_on_the_structures_mesh": -0.06, "parting_Al1–Br2_Å": 2.92, "bonded": "Al to 3 Mo; Br to 3 Mo"}, "top": {"eV_against_the_top_on_the_structures_mesh": 0.0, "parting_Al1–Br2_Å": 2.85, "bonded": "Al to 4 Mo; Br to 2 Mo"}, "after": {"eV_against_the_top_on_the_structures_mesh": -0.41, "parting_Al1–Br2_Å": 3.56, "bonded": "Al to 4 Mo; Br to 3 Mo"}}, "at_the_top": {"bonds_to_the_slab_Å": {"Al1–Mo(s)": [2.53, 2.72, 2.78, 3.23], "Br2–Mo(s)": [2.68, 2.73]}, "own_bonds_Å": {"Al1–Br2": 2.85}, "bader_charge_e": -0.03, "bader_charges_e": {"Al1": 0.54, "Br2": -0.58}, "work_function_eV": {"clean": 4.84, "with_it": 4.6}, "d_band_centre_of_the_bonded_atoms_when_clean_eV": -0.21, "largest_move_of_a_slab_atom_Å": 0.09, "wavenumbers_cm-1": "35i 71 97 136 179 259", "structure_Å": "Al1 0.00 0.00 2.03; Br2 0.02 -2.83 2.33; Mo(s) -0.86 -1.64 0.03; Mo(s) -1.73 0.94 0.06; Mo(s) 1.96 -1.61 0.03; Mo(s) 1.09 1.00 -0.03; Mo(s) 0.18 -4.22 0.04"}}, "notes": ["No barrier was sought between the gas and its adsorbed state."], "run_times": ["a search for a fragment's poses with the learned potential PET-MAD (66 atoms): 92 s on 16 vCPUs (AMD EPYC).", "a search for a step's saddles with the learned potential PET-MAD (66 atoms): 211 s on 16 vCPUs (AMD EPYC).", "rev-vdW-DF2 search for a saddle and its ends in our DFT code, with the learned potential PET-MAD choosing the steps, 2 runs (66 atoms): 364 to 1,109 s each on 16 vCPUs (AMD EPYC, Intel Xeon).", "rev-vdW-DF2 relaxation of a slab in our DFT code (64 atoms): 29 s on 16 vCPUs (AMD EPYC).", "rev-vdW-DF2 single point on a slab in our DFT code, with a search for lower electronic states, 3 runs (64 to 66 atoms): 20 to 779 s each on 16 vCPUs (AMD EPYC, Intel Xeon).", "r²SCAN+rVV10 single point on a slab in our DFT code, with a search for lower electronic states, 2 runs (64 to 66 atoms): 141 to 166 s each on 16 vCPUs (AMD EPYC).", "optB88-vdW single point on a slab in our DFT code, with a search for lower electronic states, 2 runs (64 to 66 atoms): 41 s each on 16 vCPUs (AMD EPYC).", "RPBE single point on a slab in our DFT code, with a search for lower electronic states, 2 runs (64 to 66 atoms): 45 to 106 s each on 16 vCPUs (AMD EPYC, Intel Xeon).", "searches for saddles and their ends with a learned potential, and not DFT (66 atoms): 11 s on one shared H100.", "rev-vdW-DF2 force constants of an adsorbate by finite differences in our DFT code (66 atoms): 265 s on 16 vCPUs (Intel Xeon)."]}